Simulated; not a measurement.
{"formula": "PbTaSe2", "space_group": "P-6m2", "property": "sound speeds, the Debye temperature, and rough estimates of the thermal conductivity", "method": {"name": "Christoffel's equation for sound, starting from the crystal as relaxed in PBE+D3", "program": "dft", "run_in": "PBE+D3", "by_quantity": ["Debye temperature, longitudinal speed of sound, transverse speed of sound: PBE+D3, from the elastic constants"], "in_general": "The elastic constants, from strained cells in the ground state's own method, give the speeds and the Debye temperature. Cahill's model gives the conductivity of a glass, and Slack's formula a rough one for the crystal, with no scattering calculated and the anharmonicity guessed from Poisson's ratio. In our test on 51 measured crystals, with r²SCAN's elastic constants, Slack's was typically off by a factor of 2.6, either way. The ground state's own program gives the stresses. Our own scripts fit the elastic constants to them, and apply the published formulas."}, "structure": {"cell": {"a": 3.428, "c": 9.361}, "sites": [["Pb", "1a", 0, 0, 0], ["Ta", "1d", "1/3", "2/3", 0.5], ["Se", "2g", 0, 0, 0.322]], "relaxed_in": "PBE+D3", "starting_structure": "a measured one from the Crystallography Open Database"}, "values": {"longitudinal_sound_speed_of_a_polycrystal_in_km/s": 3.19, "shear_sound_speed_of_a_polycrystal_in_km/s": 1.51, "Debye_mean_of_the_sound_speeds_in_km/s": 1.42, "highest_sound_speed_in_any_direction_in_km/s": 4.24, "lowest_sound_speed_in_any_direction_in_km/s": 0.62, "acoustic_impedance_of_a_polycrystal_in_MRayl": 30.4, "Debye_temperature_from_the_elastic_constants_in_K": 147, "least_lattice_thermal_conductivity_at_300_K_by_Cahill's_model_in_W/(m_K)": 0.41, "lattice_thermal_conductivity_at_300_K_by_Slack's_formula_in_W/(m_K)": null}, "notes_on_the_results": {"notes": ["Sound, from the elastic constants by the DFT code's PBE+D3: in a polycrystal 3.19 km/s lengthwise and 1.51 in shear, from a bulk modulus of 68.0 GPa, a shear modulus of 21.7 GPa and a density of 9.52 g/cm³. Its acoustic impedance is 30.4 MRayl.", "The three waves' speeds in km/s are 3.78, 2.26 and 0.62 along a; 4.24, 0.62 and 0.62 along c. Over all directions they range from 0.62 to 4.24.", "Debye temperature: 147 K, from a mean speed of 1.42 km/s, which is over the single crystal's directions and weights the slowest waves most.", "Cahill's model gives 0.41 W/(m K) at 300 K for the conductivity that its lattice would have as a glass, which is roughly the least that it could have.", "In PBE+D3 it is a metal, whose electrons carry and scatter heat, so Slack's estimate is left out."]}, "run_times": {"this_calculation": ["PBE+D3 relaxation in a fixed cell for the elastic constants, 4 runs (4 atoms, 3,872 k-points): from 13 s (4 steps) to 64 s (5 steps) on 16 vCPUs (AMD EPYC), summing to 2.4 min."]}}